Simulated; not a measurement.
{"formula": "CrSiF6", "space_group": "P-1", "property": "Bader charges", "method": {"name": "r²SCAN+U (U = 1 eV on Cr), with Bader's analysis of the density", "program": "our DFT code", "known_error": "In our tests on over 100 crystals, our DFT code's and VASP's mean charges of an element differed by 0.01 e in the median, and by about 0.3 e at most, in perchlorates, where our DFT code's match a calculation with all the electrons."}, "notes": ["A Bader charge is not an oxidation state: in a salt it's usually smaller, and in an alloy it also counts how the atoms share the space.", "Our own script averages the atoms' charges, and gives any maximum of the density on a bond between two like atoms of a non-metal or metalloid to those atoms.", "The remaining notes are on the crystal's structure and ground state.", "In our tests on five chlorides and bromides, the gap in r²SCAN with a U was up to 1.5 eV too narrow. We have tested no fluoride, whose gap may be several eV too narrow.", "r²SCAN+U can choose the wrong magnetic order, or give one to a crystal that really has none."], "caution": "The crystal's structure or ground state is in some doubt; see the notes after the results.", "structure": {"cell": {"a": 4.834, "b": 5.013, "c": 5.143, "alpha": 63.45, "beta": 89.63, "gamma": 61.05}, "sites": [["Cr", "1a", 0, 0, 0], ["Si", "1f", 0.5, 0, 0.5], ["F", "2i", 0.1585, 0.1215, 0.2668], ["F", "2i", 0.2664, 0.1283, 0.7222], ["F", "2i", 0.4265, 0.4043, 0.2934]], "relaxed_in": "r²SCAN+U (U = 1 eV on Cr)", "starting_structure": "a calculated one from the Alexandria database"}, "values": {"mean_charges_e": {"Cr": 1.67, "Si": 3.42, "F": -0.85}, "mean_basin_volumes_Å3": {"Cr": 10.6, "Si": 2.3, "F": 13.5}}, "ground_state": {"method": "r²SCAN+U", "program": "our DFT code", "energy_above_hull_meV_per_atom": 0, "magnetic_order": "ferromagnetic", "kind_of_order_is_decided_in_this_method": false}, "notes_on_the_results": {"notes": ["The remaining notes are on the crystal's structure and ground state.", "The lowest calculated mixture of competing phases rests on the fitted energy of Cr, with which that metal's compounds are usually off by 0.1 eV for each of its atoms, and seldom by over 0.3. Alloys and other metal-rich compounds of Cr are left out in r²SCAN+U, and one of them might lower the mixture.", "The magnetic order is undecided, since the lowest states are too close to rank with confidence.", "The gap depends on the order: in r²SCAN+U and on the same k-points, another state, with opposed spins and no net moment, has a gap that is 0.07 eV wider."]}, "run_times": {"this_property": ["Our DFT code, r²SCAN+U single point with Bader charges (8 atoms, 448 k-points, spin-polarised): 22 s on 16 vCPUs (AMD EPYC)."]}}